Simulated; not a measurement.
{"series": "Scattering at Al3Li(111), with roughness on the atoms' scale", "what_changes": "the roughness", "about": "These values are gathered from the members' own records, and the series may have further members that aren't given here. A pair of members is compared in the methods that have both. The methods disagree on it if two put it in opposite orders, each by more than any stated margin, and it's otherwise too close to tell if one is within that margin. Signs are counted likewise. A percentage is null where the mean size is within the margin. Agreement between methods doesn't show that they're right.", "quantities": [{"quantity": "drift_lost", "methods_and_checks": ["Plane-wave PAW DFT in the DFT code gave the probabilities with which the face reflects each Bloch state at the Fermi level of a half-infinite crystal into each other one. Boltzmann's equation then gave what that costs a current along the face, with the crystal's own band velocities and one mean free path for all states. Nothing is fitted. Structures were relaxed in r²SCAN (with rVV10 under a sheet), in cells about 1 nm wide, but for steps and ordered layers. A learned potential first relaxed any defects and roughness, and annealed or melted any cover that was laid at random, which may have ordered. All methods share those structures. Faces and their endings were chosen by their geometry, and not by their energies. drift_lost is 0 for a face that keeps every electron's velocity along it, and 1 for a diffuse one, and it passes 1 where electrons are turned back. One minus it is the specularity that gives a thick film the same resistivity under Fuchs' boundary condition on this crystal's own Fermi surface. That isn't the one that the free-electron formula would fit, nor the share that keeps its wavevector. The added resistivity times the thickness is for one such face on a film that is much thicker than the mean free path, and doesn't depend on that path. Both are means over the current's directions in the face, unless one is named. A point defect's cross-section is the rise in drift_lost over the flat bare face's, times the area for each defect. The atoms are frozen. Left out are roughness on scales beyond the cell, any conduction by surface states or by a covering layer itself, collisions while an electron lingers at the face, and a thin film's own quantised bands. This method missed its lab check. The main method differed from 14 measured rises in resistivity of thin single-crystal films, of 6 elemental metals, by a factor of 1.8 on average (all too low), with a guessed roughness or cover and the other face diffuse. In the one magnet it was over fourfold too low. It differed from 12 measured effects of covering or roughening a face by a factor of 2.0 on average, and on differences between one metal's covers did hardly better than predicting none. Nearly all of those measurements are from one laboratory. No compound has a firm check. Earlier calculations of scattering at faces missed too. For adsorbates in eight small cells, a cutoff of 570 eV, a thicker slab and a denser self-consistent mesh each moved drift_lost by at most 1.5%, four times the summed k-points by at most 3% (but one bare face's by 7%), and a deeper and finer relaxation by at most 6%. Cells 1.5 times as wide moved it by at most 3% for four rough faces and by +13% for an oxidised one, and raised four lone adsorbates' cross-sections by 0 to 23%. A smearing of 0.2 eV can itself change a face's reflections. Quantum wave packets, in tight-binding models fitted to DFT, were run on wide unrelaxed films 4 to 10 nm thick, with a lifetime of 15 fs. Their rise over the bulk's resistivity was the following multiple of this model's for the same finite film: 1.07 to 1.4 for rough Cu(111) and Cu(100), 1.4 to 1.6 for rough Rh(111), 1.6 to 2.4 for rough Mo(100), 0.8 to 0.9 for flat Cu(111), 1.2 to 1.3 for flat Rh(111), and 1.6 to 1.9 for flat Mo(100). On flat Cu(100) they gave a rise of 2 to 4%, where this model gives under 0.5%."], "members": [{"member": "flat and bare", "r²SCAN": 0.685, "PBEsol": 0.685, "LAK": 0.683}, {"member": "half of a further layer, on random sites", "note": "A whole layer of the conductor is 2.31 Å thick.", "r²SCAN": 0.895, "PBEsol": 0.911, "LAK": 0.894}, {"member": "half of a further layer, as a strip between two straight steps", "note": "A whole layer of the conductor is 2.31 Å thick. Its steps are about 14.7 Å apart.", "r²SCAN": 0.763, "PBEsol": 0.747, "LAK": 0.765}], "agreement": {"margin": 0.02, "all methods": {"on_each_member's_sign": {"agree": 3, "disagree": 0}, "on_each_pair's_order": {"agree": 3, "disagree": 0}}, "PBEsol against r²SCAN": {"on_each_member's_sign": {"agree": 3, "disagree": 0}, "on_each_pair's_order": {"agree": 3, "disagree": 0}, "mean_difference": 0.0, "mean_absolute_difference_as_percent_of_the_mean_size": 1.4, "mean_absolute_difference_in_changes_between_members_as_percent_of_their_mean_size": 15.2}, "LAK against r²SCAN": {"on_each_member's_sign": {"agree": 3, "disagree": 0}, "on_each_pair's_order": {"agree": 3, "disagree": 0}, "mean_difference": -0.000333, "mean_absolute_difference_as_percent_of_the_mean_size": 0.2, "mean_absolute_difference_in_changes_between_members_as_percent_of_their_mean_size": 1.9}}}]}